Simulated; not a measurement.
{"formula": "Ag2ScAlTe4", "space_group": "I-4", "property": "electronic permittivity and Born charges", "method": {"name": "HSE06 perturbation theory, with the ions held, on the structure from r²SCAN+rVV10", "program": "dft", "known_error": "In our tests of HSE06 on 19 crystals without moments, the electronic permittivity was typically 2% from the measured one, and at worst 35% too low."}, "notes": ["The indices and the reflectance, at normal incidence, hold well below the gap and above the vibrations, and the polarisability is by Clausius and Mossotti's relation. A single permittivity is a mean over directions, and the single index and the reflectance follow from the mean electronic permittivity. The principal indices are listed lowest first, and the birefringence is their spread.", "Tensors have x along a and y in the plane of a and b, and a Born tensor is that of the atom at its site's listed position, with a row for each direction of the field. An element's sites are numbered in the structure's order.", "The structure's stability wasn't tested in HSE06.", "The values leave out spin–orbit coupling.", "The remaining notes are on the crystal's structure and ground state.", "r²SCAN+rVV10 puts Cu's and Ag's filled d levels too high, so such a compound's gap is typically 0.6 to 1.1 eV too narrow, and can close."], "caution": "Some of these results are doubtful; see the notes after them.", "values": {"electronic_permittivity": 7.03, "refractive_index": 2.65, "principal_refractive_indices": [2.65, 2.652, 2.652], "birefringence": 0.002, "reflectance_below_the_gap": 0.205, "electronic_polarisability_Å3_per_formula_unit": 40.6, "electronic_permittivity_tensor": [[7.03, 0, 0], [0, 7.03, 0], [0, 0, 7.02]], "born_charges_e": [{"site": "Ag1", "mean": 1.02, "tensor": [[1.05, -0.07, 0], [0.07, 1.05, 0], [0, 0, 0.96]]}, {"site": "Ag2", "mean": 1.07, "tensor": [[1.13, 0.01, 0], [-0.01, 1.13, 0], [0, 0, 0.95]]}, {"site": "Sc", "mean": 2.75, "tensor": [[2.62, -0.25, 0], [0.25, 2.62, 0], [0, 0, 2.99]]}, {"site": "Al", "mean": 2.6, "tensor": [[2.47, 0.06, 0], [-0.06, 2.47, 0], [0, 0, 2.86]]}, {"site": "Te", "mean": -1.86, "tensor": [[-1.67, -0.06, -0.17], [-0.18, -1.97, -0.77], [-0.31, -0.72, -1.94]]}]}, "structure": {"cell": {"a": 6.351, "c": 12.629}, "sites": [["Ag", "2a", 0, 0, 0], ["Ag", "2c", 0, 0.5, 0.25], ["Sc", "2b", 0, 0, 0.5], ["Al", "2d", 0, 0.5, 0.75], ["Te", "8g", 0.2386, 0.2623, 0.63]], "relaxed_in": "r²SCAN+rVV10", "starting_structure": "a calculated one from the Alexandria database"}, "ground_state": {"method": "r²SCAN+rVV10", "program": "dft", "energy_above_hull_meV_per_atom": 100, "magnetic_order": "none"}, "notes_on_the_results": {"notes": ["Those differ slightly, which adds to the error of any difference between the runs, and can by itself fail a check.", "The field's first k-mesh was too coarse, so HSE06's response is from a finer one."]}, "run_times": {"this_property": ["HSE06 single point (8 atoms, 16 k-points): 15 s on 16 vCPUs (Intel Xeon).", "HSE06 DFPT permittivity and Born charges with their ground state (8 atoms, 16 k-points): 8.2 min on 16 vCPUs (Intel Xeon).", "r²SCAN DFPT permittivity and Born charges with their ground state (8 atoms, 16 k-points): 92 s on 4 vCPUs (Intel Xeon).", "r²SCAN DFPT permittivity and Born charges with their ground state (8 atoms, 75 k-points, further k-points of its own for the field's response): 23 s on 16 vCPUs (Intel Xeon).", "HSE06 DFPT permittivity and Born charges with their ground state (8 atoms, 75 k-points, further k-points of its own for the field's response): 97 s on 32 vCPUs (Intel Xeon).", "Together these used 3.3 vCPU-hours."]}}